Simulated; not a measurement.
{"formula": "Fe5Pd", "space_group": "Cmmm", "property": "relaxed structure and formation energy", "method": {"name": "r²SCAN", "program": "dft", "known_error": "On magnetic metals in our tests, it missed measured formation enthalpies by 0.08 eV per atom and volumes by 2% on average. Its competing phases and elements may have used one too. Put on one zero, their energies agreed within 0.13 meV per atom in nine of ten, but about one magnetic run in fifty ended in another state."}, "notes": ["A learned potential took the relaxation's first steps, and DFT finished it. No distortion of lower symmetry was looked for, except any that an order of spins or orbitals brings, so the crystal may be unstable against one.", "The hull is built from a list of measured and predicted phases of these elements, in the same method. Most of those were relaxed by a learned potential and then loosely by DFT, which in a few left the potential's cell as it was.", "In our tests the cohesive energies of 22 transition metals missed by 0.4 eV per atom on average, and a compound carries its elements' errors in proportion.", "The states at the Fermi level are averaged over about 0.1 eV.", "A label such as Fe1 counts that element's sites, in the structure's order.", "The formation energy is relative to ferromagnetic bcc Fe and fcc Pd (ferromagnetic in r²SCAN, unlike the real metal; the moments lower it by about 10 meV per atom).", "Our list of phases has no other structure of this formula, so none was compared.", "r²SCAN puts the magnetic metals Cr, Fe and Co too low in energy beside many of their compounds, so one that has been made can seem unstable, most of all where that element is among its competing phases. In our tests, the formation energies of CoSb, Co₂P, Zr₂Co, HfCo₂, FeGe, FeSi and Cr₃Si lay about 0.1 to 0.2 eV per atom above measured ones, but those of Pt's alloys with Cr or Fe (CrPt₃, FePt, FePt₃ and Fe₃Pt) lay about as far below.", "r²SCAN can give a metal moments that are too large, or that the real one lacks, and can choose the wrong order."], "values": {"formation_energy_eV_per_atom": -0.018, "energy_above_hull_meV_per_atom": 29, "cohesive_energy_eV_per_atom": 4.59, "band_gap_eV": 0.0, "states_at_fermi_level_per_eV_per_atom": 0.58, "unenhanced_sommerfeld_coefficient_mJ_per_K2_per_mol_of_atoms": 1.36, "density_g_per_cm3": 8.52, "volume_Å3_per_atom": 12.52, "magnetic_order": "ferromagnetic", "kind_of_order_is_decided_in_this_method": true, "net_moment_μB_per_formula_unit": 14.57, "dimensions_of_bonding": 3, "is_polar": false, "nearest_neighbours_Å": {"Fe–Fe": 2.43, "Fe–Pd": 2.54}, "neighbours": {"Fe1": "4 Pd at 2.54 Å and 10 Fe (4 at 2.54, 4 at 2.95 and 2 at 2.97 Å)", "Fe2": "12 Fe at 2.51 to 2.97 Å and 2 Pd at 2.91 Å", "Fe3": "12 Fe (6 at 2.43 to 2.54 and 6 at 2.85 to 2.97 Å) and 2 Pd at 2.58 Å", "Pd": "12 Fe (4 at 2.54, 4 at 2.58 and 4 at 2.91 Å) and 2 Pd at 2.97 Å"}, "lowest_mixture_of_other_formulas": [{"formula": "Fe3Pd", "space_group": "P4/nmm", "share_of_atoms": 0.667, "formation_energy_eV_per_atom": -0.07, "structure_is_from": "our own calculations"}, {"formula": "Fe", "share_of_atoms": 0.333}], "energy_above_that_mixture_meV_per_atom": 29}, "structure": {"cell": {"a": 2.973, "b": 12.293, "c": 4.112}, "sites": [["Fe", "2a", 0, 0, 0], ["Fe", "4i", 0, 0.332, 0], ["Fe", "4j", 0, 0.1717, 0.5], ["Pd", "2c", 0.5, 0, 0.5]], "relaxed_in": "r²SCAN", "before_relaxation": {"source": "a calculated one from the Alexandria database", "space_group": "Cmmm", "cell": {"a": 2.94, "b": 12.336, "c": 4.167}, "sites": [["Fe", "2a", 0, 0, 0], ["Fe", "4i", 0, 0.3323, 0], ["Fe", "4j", 0, 0.1729, 0.5], ["Pd", "2c", 0.5, 0, 0.5]]}}, "run_times": {"relaxation_and_ground_state": ["The learned potential PET-OMat, first guess at the structure, which DFT may not use (6 atoms): 16 s on 4 vCPUs (Intel Xeon).", "r²SCAN single point, 21 runs: from 4 s (6 atoms, 120 k-points, spin-polarised) to 2.0 min (12 atoms, 576 k-points, spin-polarised) on 4 vCPUs, summing to 11 min.", "r²SCAN single point, 8 runs (12 atoms, spin-polarised, light settings): from 6 s (320 k-points) to 39 s (378 k-points) on 16 vCPUs, summing to 1.8 min.", "r²SCAN single point, 2 runs (12 atoms, 378 k-points, spin-polarised, light settings): 3 s each on one H100 GPU.", "r²SCAN relaxation, 4 runs (spin-polarised): from 20 s (6 atoms, 560 k-points, 7 steps) to 1.7 min (12 atoms, 252 k-points, 8 steps) on 4 vCPUs, summing to 3.6 min.", "r²SCAN single point (6 atoms, 640 k-points, spin-polarised, light settings): 50 s on 4 vCPUs (Intel Xeon Platinum 8488C).", "r²SCAN single point with band energies (6 atoms, 1,120 k-points, bands at 491 k-points, spin-polarised): 1.8 min on 4 vCPUs (Intel Xeon Platinum 8259CL).", "Together these used 99 vCPU-minutes and 7 s of an H100."]}}